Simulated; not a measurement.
{"formula": "Nd3WO6(BO3)", "space_group": "P6_3", "property": "large polarons", "method": {"name": "r²SCAN, by Fröhlich's model and Feynman's solution of it, from the band masses, the Born charges and the vibrations at Γ", "program": "our DFT code", "known_error": "In our tests on six simple semiconductors and halides, the electrons' coupling lay within 20% of the value that follows from measurements in five (listed by Devreese, arXiv:cond-mat/0004497) and was half of it in CuCl (whose measured phonon we took from memory), and holes, edges of d or f bands and compounds of Pb, Bi or Po weren't tested; none of those tests used our PAW files with 4f in the core."}, "notes": ["Spin–orbit coupling is left out. Where an edge is made of the levels of W, other than s levels, it can change that carrier's mass severalfold, and the other values change with the mass.", "With 4f held in the core, the band edges are those of the other electrons, and the real crystal may have a 4f level between them.", "Masses are in electron masses, at the polar phonons' energy from each band edge, and α is the Fröhlich coupling. The model leaves out short-range forces, which can trap a carrier whatever its α.", "Here k is in the reciprocal vectors of the cell that is given.", "The remaining notes are on the crystal's structure and ground state.", "Nd is calculated as trivalent, with its 4f electrons held in the core, so their moment and levels are left out. Its PAW file is pslibrary's, regenerated with an added f projector that was set by agreement with VASP.", "The gap in r²SCAN is usually too narrow, but the 4f levels that are left out, above all Pr's and Tb's, can really lie inside a wide gap, and make the real one narrower still.", "The ground state's values with spin–orbit coupling are our DFT code's without it, plus the changes that VASP finds in r²SCAN, since our DFT code can't add it with our PAW files that hold 4f electrons in the core."], "caution": "Some of these results are doubtful; see the notes after them.", "structure": {"cell": {"a": 8.709, "c": 5.532}, "sites": [["Nd", "6c", 0.0841, 0.3589, 0], ["W", "2b", "1/3", "2/3", 0.4588], ["B", "2a", 0, 0, 0.3425], ["O", "6c", 0.046, 0.1755, 0.3505], ["O", "6c", 0.1389, 0.621, 0.2329], ["O", "6c", 0.2003, 0.7288, 0.6615]], "relaxed_in": "r²SCAN", "starting_structure": "a calculated one from the Materials Project"}, "values": {"electron_frohlich_coupling": 4.64, "electron_polaron_binding_meV": 323, "electron_polaron_mass_m_e": 12, "hole_frohlich_coupling": null, "hole_polaron_binding_meV": null, "hole_polaron_mass_m_e": null, "mean_longitudinal_polar_phonon_meV": 65}, "ground_state": {"method": "r²SCAN", "program": "our DFT code", "energy_above_hull_meV_per_atom": 0, "magnetic_order_without_4f_moments": "none"}, "notes_on_the_results": {"notes": ["ε∞ is 4.15 and ε₀ is 14.6, and 1/ε∞ − 1/ε₀, as a mean over directions, is 0.172. The longitudinal polar modes that screen most lie between 28 and 103 meV. One mean stands for them only roughly.", "Electrons, at Γ: the conductivity mass is 3.1, and α uses ⟨√m⟩² = 3.3. Summed over the polar modes, α is 4.64, and with a mean phonon of 65 meV the length √(ħ/2mω) is 4.2 Å. The polaron is bound by 323 meV, and its mass is 12. So heavy a carrier, with so short a length, may really be a small polaron, which this model doesn't describe.", "Holes, at M: the conductivity mass is 1.3, and α uses ⟨√m⟩² = 6.7. Summed over the polar modes, α is 6.63, and with a mean phonon of 65 meV the length √(ħ/2mω) is 3.0 Å. The polaron is bound by 493 meV, and its mass is 9.6. By direction and band, the masses run from about 1.5 to 35 or more, so one mass stands for them only roughly. The polaron's binding and mass are unsure, since so strongly coupled a carrier may well trap itself and hop, which a large polaron's model doesn't describe. None of these numbers for the holes counts as a value, since in some directions their band turns back short of the energy at which its mass is fitted, which can make the conductivity mass several times too light, and since in r²SCAN another valley at a point near k = (0, 0, 0.08), or a flat stretch of the band, lies within 0.05 eV of their edge, and the model leaves that out."]}, "run_times": {"this_property": ["Our DFT code, r²SCAN DFPT Γ-point phonons, permittivity and Born charges with their ground state (28 atoms, 36 k-points, 4×4×4 k-mesh for the field's response in a reduced basis): 20 min on 16 vCPUs (Intel Xeon).", "Our DFT code, r²SCAN single point with band energies, 2 runs (28 atoms, 36 k-points): 10 s (bands at 49 k-points) and 18 s (bands at 91 k-points) on 16 vCPUs (AMD EPYC).", "Our DFT code, r²SCAN single point with band energies, 2 runs (28 atoms, 36 k-points, bands at 6 k-points): 18 to 35 s each on 4 vCPUs (Intel Xeon).", "Together these used 5.6 vCPU-hours."]}}